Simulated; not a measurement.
{"formula": "Sc2Zr3Fe2", "space_group": "C2/m", "property": "magnetic ground state among collinear orders", "method": {"name": "r²SCAN", "program": "dft", "known_error": "On metals of V to Ni other than oxides and halides in our tests, it told rightly whether a magnet has a net moment or is an antiferromagnet in 82 of 96, made strong magnets' net moments 14% too large on average, and gave moments to 13 of 22 that have no magnetic order. Its competing phases and elements may have used any of our builds. Put on one zero, their energies agreed within 0.13 meV per atom in nine of ten, but about one magnetic run in fifty ended in another state."}, "notes": ["The moments are spins alone, and a site's is that within a sphere whose radius is about 0.4 of its atom's shortest bond.", "A label such as Zr2 counts that element's sites, in the structure's order.", "r²SCAN puts the magnetic metals Cr, Fe and Co too low in energy beside many of their compounds, so one that has been made can seem unstable, most of all where that element is among its competing phases.", "Plain r²SCAN's moments in the antiferromagnetic metals that we tested were about right where the measured ones are large, but 1 to 2 μB too high where those are about 2 μB or less. Plain r²SCAN also gives moments, small or large, to many metals that have no magnetic order."], "caution": "Some of these results are doubtful; see the notes after them.", "values": {"magnetic_order": "antiferromagnetic", "kind_of_order_is_decided_in_this_method": true, "net_moment_μB_per_formula_unit": 0.0, "site_moments_μB": {"Sc": [0.13, -0.13], "Zr2": [0.05, -0.05], "Fe": [1.56, -1.56]}, "list_of_orders": [{"order": "the ground state's order (spins opposed in none of the Fe–Fe pairs at 3.38 Å, all at 4.12 Å, all at 4.22 Å and all at 5.24 Å)", "energy_meV_per_magnetic_atom": -62}, {"order": "spins opposed in none of the Fe–Fe pairs at 3.38 Å, none at 4.12 Å, all at 4.22 Å and none at 5.24 Å", "energy_meV_per_magnetic_atom": -52}, {"order": "spins opposed in none of the Fe–Fe pairs at 3.38 Å, all at 4.12 Å, all at 4.22 Å and none at 5.24 Å", "energy_meV_per_magnetic_atom": -45}, {"order": "spins opposed in none of the Fe–Fe pairs at 3.38 Å, none at 4.12 Å, all at 4.22 Å and all at 5.24 Å", "energy_meV_per_magnetic_atom": -36}, {"order": "parallel spins on Fe", "energy_meV_per_magnetic_atom": 0}, {"order": "spins opposed in all of the Fe–Fe pairs at 3.38 Å, all at 4.12 Å, half at 4.22 Å and half at 5.24 Å", "energy_meV_per_magnetic_atom": 41}]}, "structure": {"cell": {"a": 11.11, "b": 3.379, "c": 8.288, "beta": 116.64}, "sites": [["Sc", "4i", 0.3423, 0, 0.1876], ["Zr", "2a", 0, 0, 0], ["Zr", "4i", 0.1162, 0, 0.4363], ["Fe", "4i", 0.3253, 0, 0.7609]], "relaxed_in": "r²SCAN", "starting_structure": "a calculated one from the Alexandria database"}, "ground_state": {"method": "r²SCAN", "program": "dft", "energy_above_hull_meV_per_atom": 109}, "notes_on_the_results": {"notes": ["By their coarse meshes of k-points, the list's energies can be several meV off.", "Spins are parallel out to 3.38 Å, and opposed in all of the Fe–Fe pairs at 4.12 Å and in all at 4.23 Å. The spins form alternating (001) layers, 3.5 to 3.9 Å apart.", "This is the lowest state found from 19 collinear starts. The list's distances and energies, per Fe, are from rougher runs with fewer k-points, on the structure relaxed from parallel spins. With the two compared states relaxed and with the full k-points, this state lies 65 meV per Fe below the state whose large Fe spins are parallel. The list leaves out further states, from −28 up."]}}